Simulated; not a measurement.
{"material": "monolayer arsenene on CuZn(110)", "family": "contacts to monolayer semiconductors", "design": {"channel": "arsenene", "contact": "CuZn", "face": null}, "system": "monolayer arsenene on CuZn(110)", "channel": "arsenene", "contact": "CuZn", "contact_structure": "B2", "contact_face": "(110)", "method": "One unstrained sheet on a slab of the contact, relaxed in r²SCAN+rVV10 by our DFT code, with 0.1 eV of Gaussian smearing, from a structure that the learned potential PET-MAD had chosen and relaxed. The free sheet's HSE06 band edges, with spin–orbit shifts from r²SCAN in VASP, are placed by the electrostatic potential at the sheet's innermost atoms. The values are the cells' weighted mean.", "check_against_measurements": {"summary": "Against published spectra of 18 monolayers on clean conductors (such as those of Bruix et al.), hole barriers were 0.20 eV off (root mean square, and 0.64 at worst), and the change from one channel to another 0.13 eV off, while three monolayer transistors' electron barriers (Xing et al. and Liu et al.) were 0.16 to 0.63 eV under the calculated ones. The change from one contact to another is much less sure: in those spectra it was 0.23 eV off, no better than predicting no change (0.20), and in devices, mostly of thicker flakes that were calculated as one sheet, it was 0.34 eV off against 0.42, a gain that rests on one laboratory's series, with only 5 of 14 large calculated changes measured at half their size or more. One more measured contact gave no result, as its relaxation didn't settle. A later comparison, with one spectrum each of MoSSe, WSSe, PtTe₂, phosphorene, arsenene and PbI₂ (such as that of Sakano et al.), was worse: their hole barriers were 0.38 eV off (0.73 for phosphorene), and a change of channel 0.41 eV, against 0.73 for predicting none. Beyond those, only the dichalcogenides of Mo and W, PtSe₂, InSe and GaSe were compared. The other properties, the metallic compounds and most of the other contacts weren't.", "properties": {"electron barrier": {"bar": "missed, with an error of 0.23 eV in a change of contact in spectra, against 0.20 for predicting no change, though it met the bar in devices and, over all the spectra, for a change of channel", "least_change_taken_as_resolved": "0.45 eV"}, "hole barrier": {"bar": "missed, with an error of 0.23 eV in a change of contact in spectra, against 0.20 for predicting no change, though it met the bar in devices and, over all the spectra, for a change of channel", "least_change_taken_as_resolved": "0.45 eV"}}, "failed": {"a barrier's change between two contacts, against spectra": "an error in a change of 0.23 eV, against a bar of 0.40 and 0.20 for predicting no change, though it beat that against devices"}}, "limits": "This is an ideal, clean and static contact to an undoped sheet, unlike a metal that is evaporated straight onto one. The free sheet's edges are moved rigidly, which leaves out the contact's screening of the gap and the mixing of their states. Barriers read from transistors can be far lower. Only pure Fe, Co and Ni have spin, and no charge density wave is looked for. The sheet can shift one thin slab's work function by up to about 0.3 eV.", "caution": "Some of these results are doubtful; see the notes after them.", "definitions": "The electron barrier is the sheet's conduction edge less the Fermi level, and the hole barrier the Fermi level less its valence edge. The spacing is between the two facing planes of atoms. The work of separation parts the two without letting either relax.", "free_sheet": {"structure": "buckled honeycomb", "lattice_A": [3.559, 3.559], "ionisation_energy_eV": 5.683, "electron_affinity_eV": 3.578}, "values": {"electron_barrier_eV": 0.563, "hole_barrier_eV": 1.542, "work_function_of_slab_underside_eV": 4.896, "vacuum_level_change_on_adding_sheet_eV": -0.698, "rigid_work_of_separation_J_per_m2": 0.866, "spacing_between_outer_planes_A": 2.415}, "cells": [{"contact_thickness": "5 planes", "contact_strains": [0.0339, -0.0304], "area_A2": 131.66, "weight": 0.5, "values": {"electron_barrier_eV": 0.57, "hole_barrier_eV": 1.535, "work_function_of_slab_underside_eV": 4.896, "vacuum_level_change_on_adding_sheet_eV": -0.695, "rigid_work_of_separation_J_per_m2": 0.868, "spacing_between_outer_planes_A": 2.418}, "largest_force_eV_per_A": 0.026, "structure_from_learned_potential": {"cell_A": [[0.0, 12.33, 0.0], [-10.678, -6.165, 0.0], [0.0, 0.0, 26.423]], "symbols": ["As", "As", "As", "As", "As", "As", "As", "As", "As", "As", "As", "As", "As", "As", "As", "As", "As", "As", "As", "As", "As", "As", "As", "As", "Zn", "Zn", "Zn", "Zn", "Zn", "Zn", "Zn", "Zn", "Zn", "Zn", "Zn", "Cu", "Cu", "Cu", "Cu", "Cu", "Cu", "Cu", "Cu", "Cu", "Cu", "Cu", "Zn", "Zn", "Zn", "Zn", "Zn", "Zn", "Zn", "Zn", "Zn", "Zn", "Zn", "Cu", "Cu", "Cu", "Cu", "Cu", "Cu", "Cu", "Cu", "Cu", "Cu", "Cu", "Zn", "Zn", "Zn", "Zn", "Zn", "Zn", "Zn", "Zn", "Zn", "Zn", "Zn", "Cu", "Cu", "Cu", "Cu", "Cu", "Cu", "Cu", "Cu", "Cu", "Cu", "Cu", "Zn", "Zn", "Zn", "Zn", "Zn", "Zn", "Zn", "Zn", "Zn", "Zn", "Zn", "Cu", "Cu", "Cu", "Cu", "Cu", "Cu", "Cu", "Cu", "Cu", "Cu", "Cu", "Zn", "Zn", "Zn", "Zn", "Zn", "Zn", "Zn", "Zn", "Zn", "Zn", "Zn", "Cu", "Cu", "Cu", "Cu", "Cu", "Cu", "Cu", "Cu", "Cu", "Cu", "Cu"], "positions_A": [[-10.464, -3.46, 17.838], [-8.751, -2.379, 19.276], [-6.914, -3.444, 17.992], [-5.141, -2.451, 19.423], [-8.648, -0.394, 17.732], [-7.009, 0.681, 19.275], [-10.547, 2.77, 17.652], [-8.748, 3.743, 19.076], [-5.14, -0.384, 18.066], [-3.374, 0.69, 19.414], [-6.891, 2.711, 17.8], [-5.186, 3.74, 19.292], [-8.676, 5.871, 17.799], [-6.964, 6.808, 19.346], [-1.702, -0.354, 17.884], [0.173, 0.645, 19.186], [-3.455, 2.651, 17.884], [-1.596, 3.716, 19.181], [-5.21, 5.794, 17.882], [-3.334, 6.775, 19.183], [-1.613, 5.723, 17.703], [0.174, 6.827, 19.023], [-3.404, 8.908, 17.918], [-1.573, 9.905, 19.246], [0.02, 0.022, 15.216], [-1.904, 2.254, 15.257], [-4.832, -0.546, 15.413], [-7.765, -3.414, 15.314], [-0.954, 7.329, 15.218], [-3.879, 4.491, 15.265], [-6.741, 1.648, 15.283], [-9.713, -1.134, 15.247], [-2.916, 9.572, 15.306], [-5.812, 6.739, 15.293], [-8.716, 3.913, 15.185], [-2.381, -0.272, 15.47], [-4.309, 1.978, 15.429], [-7.27, -0.882, 15.379], [-10.182, -3.625, 15.447], [-3.38, 7.035, 15.279], [-6.307, 4.208, 15.36], [-9.179, 1.407, 15.34], [-1.454, 4.827, 15.394], [-5.352, -3.073, 15.329], [-8.242, 6.395, 15.437], [-0.469, 9.838, 15.383], [-9.222, -4.764, 13.354], [-0.485, 3.643, 13.354], [-3.398, 0.841, 13.354], [-6.31, -1.962, 13.354], [-10.193, 2.522, 13.354], [-2.427, 5.885, 13.354], [-5.339, 3.082, 13.354], [-8.251, 0.28, 13.354], [-1.456, 10.929, 13.354], [-4.368, 8.127, 13.354], [-7.281, 5.324, 13.354], [-0.971, 1.121, 13.196], [-2.912, 3.363, 13.196], [-5.824, 0.56, 13.196], [-8.737, -2.242, 13.196], [-1.942, 8.407, 13.196], [-4.854, 5.605, 13.196], [-7.766, 2.802, 13.196], [0.0, 6.165, 13.196], [-3.883, -1.681, 13.196], [-6.795, 7.846, 13.196], [-9.708, 5.044, 13.196], [-7.766, -3.363, 11.168], [-9.708, -1.121, 11.168], [-1.942, 2.242, 11.168], [-4.854, -0.56, 11.168], [-8.737, 3.923, 11.168], [-0.971, 7.286, 11.168], [-3.883, 4.484, 11.168], [-6.795, 1.681, 11.168], [-10.678, -6.165, 11.168], [-2.912, 9.528, 11.168], [-5.824, 6.726, 11.168], [-10.193, -3.643, 11.324], [-1.456, 4.764, 11.324], [-4.368, 1.962, 11.324], [-7.281, -0.841, 11.324], [-0.485, 9.808, 11.324], [-3.398, 7.006, 11.324], [-6.31, 4.204, 11.324], [-9.222, 1.401, 11.324], [-2.427, -0.28, 11.324], [-5.339, -3.082, 11.324], [-8.251, 6.445, 11.324], [-6.31, -1.962, 9.263], [-8.251, 0.28, 9.263], [-0.485, 3.643, 9.263], [-3.398, 0.841, 9.263], [-7.281, 5.324, 9.263], [-10.193, 2.522, 9.263], [-2.427, 5.885, 9.263], [-5.339, 3.082, 9.263], [-9.222, -4.764, 9.263], [-1.456, 10.929, 9.263], [-4.368, 8.127, 9.263], [-8.737, -2.242, 9.115], [0.0, 6.165, 9.115], [-2.912, 3.363, 9.115], [-5.824, 0.56, 9.115], [-9.708, 5.044, 9.115], [-1.942, 8.407, 9.115], [-4.854, 5.605, 9.115], [-7.766, 2.802, 9.115], [-0.971, 1.121, 9.115], [-3.883, -1.681, 9.115], [-6.795, 7.846, 9.115], [-4.854, -0.56, 7.0], [-6.795, 1.681, 7.0], [-9.708, -1.121, 7.0], [-1.942, 2.242, 7.0], [-5.824, 6.726, 7.0], [-8.737, 3.923, 7.0], [-0.971, 7.286, 7.0], [-3.883, 4.484, 7.0], [-7.766, -3.363, 7.0], [-10.678, -6.165, 7.0], [-2.912, 9.528, 7.0], [-7.281, -0.841, 7.238], [-9.222, 1.401, 7.238], [-1.456, 4.764, 7.238], [-4.368, 1.962, 7.238], [-8.251, 6.445, 7.238], [-0.485, 9.808, 7.238], [-3.398, 7.006, 7.238], [-6.31, 4.204, 7.238], [-10.193, -3.643, 7.238], [-2.427, -0.28, 7.238], [-5.339, -3.082, 7.238]]}, "structure_after_dft": {"cell_A": [[0.0, 12.33, 0.0], [-10.678, -6.165, 0.0], [0.0, 0.0, 26.423]], "symbols": ["As", "As", "As", "As", "As", "As", "As", "As", "As", "As", "As", "As", "As", "As", "As", "As", "As", "As", "As", "As", "As", "As", "As", "As", "Zn", "Zn", "Zn", "Zn", "Zn", "Zn", "Zn", "Zn", "Zn", "Zn", "Zn", "Cu", "Cu", "Cu", "Cu", "Cu", "Cu", "Cu", "Cu", "Cu", "Cu", "Cu", "Zn", "Zn", "Zn", "Zn", "Zn", "Zn", "Zn", "Zn", "Zn", "Zn", "Zn", "Cu", "Cu", "Cu", "Cu", "Cu", "Cu", "Cu", "Cu", "Cu", "Cu", "Cu", "Zn", "Zn", "Zn", "Zn", "Zn", "Zn", "Zn", "Zn", "Zn", "Zn", "Zn", "Cu", "Cu", "Cu", "Cu", "Cu", "Cu", "Cu", "Cu", "Cu", "Cu", "Cu", "Zn", "Zn", "Zn", "Zn", "Zn", "Zn", "Zn", "Zn", "Zn", "Zn", "Zn", "Cu", "Cu", "Cu", "Cu", "Cu", "Cu", "Cu", "Cu", "Cu", "Cu", "Cu", "Zn", "Zn", "Zn", "Zn", "Zn", "Zn", "Zn", "Zn", "Zn", "Zn", "Zn", "Cu", "Cu", "Cu", "Cu", "Cu", "Cu", "Cu", "Cu", "Cu", "Cu", "Cu"], "positions_A": [[-10.479, -3.454, 17.777], [-8.766, -2.352, 19.188], [-6.967, -3.413, 17.86], [-5.172, -2.43, 19.241], [-8.685, -0.376, 17.62], [-7.004, 0.698, 19.122], [-10.582, 2.806, 17.589], [-8.755, 3.761, 18.987], [-5.148, -0.36, 17.92], [-3.404, 0.711, 19.287], [-6.925, 2.748, 17.662], [-5.188, 3.75, 19.124], [-8.702, 5.883, 17.733], [-6.95, 6.838, 19.19], [-1.71, -0.333, 17.801], [0.154, 0.662, 19.124], [-3.463, 2.648, 17.73], [-1.634, 3.712, 19.08], [-5.204, 5.813, 17.708], [-3.35, 6.792, 19.038], [-1.607, 5.731, 17.617], [0.17, 6.853, 18.944], [-3.397, 8.928, 17.812], [-1.612, 9.949, 19.178], [0.001, -0.011, 15.257], [-1.921, 2.248, 15.268], [-4.853, -0.542, 15.367], [-7.779, -3.426, 15.326], [-0.963, 7.328, 15.249], [-3.893, 4.506, 15.269], [-6.76, 1.653, 15.283], [-9.737, -1.15, 15.268], [-2.923, 9.544, 15.314], [-5.834, 6.735, 15.295], [-8.732, 3.89, 15.233], [-2.397, -0.298, 15.422], [-4.329, 2.0, 15.393], [-7.301, -0.883, 15.332], [-10.201, -3.651, 15.404], [-3.399, 7.026, 15.266], [-6.323, 4.21, 15.338], [-9.191, 1.388, 15.307], [-1.48, 4.836, 15.351], [-5.362, -3.098, 15.302], [-8.267, 6.373, 15.389], [-0.475, 9.816, 15.354], [-9.222, -4.764, 13.327], [-0.485, 3.643, 13.327], [-3.398, 0.841, 13.327], [-6.31, -1.962, 13.327], [-10.193, 2.522, 13.327], [-2.427, 5.885, 13.327], [-5.339, 3.082, 13.327], [-8.251, 0.28, 13.327], [-1.456, 10.929, 13.327], [-4.368, 8.127, 13.327], [-7.281, 5.324, 13.327], [-0.971, 1.121, 13.251], [-2.912, 3.363, 13.251], [-5.824, 0.56, 13.251], [-8.737, -2.242, 13.251], [-1.942, 8.407, 13.251], [-4.854, 5.605, 13.251], [-7.766, 2.802, 13.251], [0.0, 6.165, 13.251], [-3.883, -1.681, 13.251], [-6.795, 7.846, 13.251], [-9.708, 5.044, 13.251], [-7.766, -3.363, 11.226], [-9.708, -1.121, 11.226], [-1.942, 2.242, 11.226], [-4.854, -0.56, 11.226], [-8.737, 3.923, 11.226], [-0.971, 7.286, 11.226], [-3.883, 4.484, 11.226], [-6.795, 1.681, 11.226], [-10.678, -6.165, 11.226], [-2.912, 9.528, 11.226], [-5.824, 6.726, 11.226], [-10.193, -3.643, 11.307], [-1.456, 4.764, 11.307], [-4.368, 1.962, 11.307], [-7.281, -0.841, 11.307], [-0.485, 9.808, 11.307], [-3.398, 7.006, 11.307], [-6.31, 4.204, 11.307], [-9.222, 1.401, 11.307], [-2.427, -0.28, 11.307], [-5.339, -3.082, 11.307], [-8.251, 6.445, 11.307], [-6.31, -1.962, 9.273], [-8.251, 0.28, 9.273], [-0.485, 3.643, 9.273], [-3.398, 0.841, 9.273], [-7.281, 5.324, 9.273], [-10.193, 2.522, 9.273], [-2.427, 5.885, 9.273], [-5.339, 3.082, 9.273], [-9.222, -4.764, 9.273], [-1.456, 10.929, 9.273], [-4.368, 8.127, 9.273], [-8.737, -2.242, 9.185], [0.0, 6.165, 9.185], [-2.912, 3.363, 9.185], [-5.824, 0.56, 9.185], [-9.708, 5.044, 9.185], [-1.942, 8.407, 9.185], [-4.854, 5.605, 9.185], [-7.766, 2.802, 9.185], [-0.971, 1.121, 9.185], [-3.883, -1.681, 9.185], [-6.795, 7.846, 9.185], [-4.854, -0.56, 7.074], [-6.795, 1.681, 7.074], [-9.708, -1.121, 7.074], [-1.942, 2.242, 7.074], [-5.824, 6.726, 7.074], [-8.737, 3.923, 7.074], [-0.971, 7.286, 7.074], [-3.883, 4.484, 7.074], [-7.766, -3.363, 7.074], [-10.678, -6.165, 7.074], [-2.912, 9.528, 7.074], [-7.281, -0.841, 7.281], [-9.222, 1.401, 7.281], [-1.456, 4.764, 7.281], [-4.368, 1.962, 7.281], [-8.251, 6.445, 7.281], [-0.485, 9.808, 7.281], [-3.398, 7.006, 7.281], [-6.31, 4.204, 7.281], [-10.193, -3.643, 7.281], [-2.427, -0.28, 7.281], [-5.339, -3.082, 7.281]]}}, {"contact_thickness": "6 planes", "contact_strains": [0.0339, -0.0304], "area_A2": 131.66, "weight": 0.5, "values": {"electron_barrier_eV": 0.556, "hole_barrier_eV": 1.549, "work_function_of_slab_underside_eV": 4.895, "vacuum_level_change_on_adding_sheet_eV": -0.701, "rigid_work_of_separation_J_per_m2": 0.864, "spacing_between_outer_planes_A": 2.412}, "largest_force_eV_per_A": 0.023, "structure_from_learned_potential": {"cell_A": [[0.0, 12.33, 0.0], [-10.678, -6.165, 0.0], [0.0, 0.0, 28.399]], "symbols": ["As", "As", "As", "As", "As", "As", "As", "As", "As", "As", "As", "As", "As", "As", "As", "As", "As", "As", "As", "As", "As", "As", "As", "As", "Zn", "Zn", "Zn", "Zn", "Zn", "Zn", "Zn", "Zn", "Zn", "Zn", "Zn", "Cu", "Cu", "Cu", "Cu", "Cu", "Cu", "Cu", "Cu", "Cu", "Cu", "Cu", "Zn", "Zn", "Zn", "Zn", "Zn", "Zn", "Zn", "Zn", "Zn", "Zn", "Zn", "Cu", "Cu", "Cu", "Cu", "Cu", "Cu", "Cu", "Cu", "Cu", "Cu", "Cu", "Zn", "Zn", "Zn", "Zn", "Zn", "Zn", "Zn", "Zn", "Zn", "Zn", "Zn", "Cu", "Cu", "Cu", "Cu", "Cu", "Cu", "Cu", "Cu", "Cu", "Cu", "Cu", "Zn", "Zn", "Zn", "Zn", "Zn", "Zn", "Zn", "Zn", "Zn", "Zn", "Zn", "Cu", "Cu", "Cu", "Cu", "Cu", "Cu", "Cu", "Cu", "Cu", "Cu", "Cu", "Zn", "Zn", "Zn", "Zn", "Zn", "Zn", "Zn", "Zn", "Zn", "Zn", "Zn", "Cu", "Cu", "Cu", "Cu", "Cu", "Cu", "Cu", "Cu", "Cu", "Cu", "Cu", "Zn", "Zn", "Zn", "Zn", "Zn", "Zn", "Zn", "Zn", "Zn", "Zn", "Zn", "Cu", "Cu", "Cu", "Cu", "Cu", "Cu", "Cu", "Cu", "Cu", "Cu", "Cu"], "positions_A": [[-18.229, 1.124, 19.783], [-16.38, 2.158, 21.098], [-14.539, 1.159, 19.78], [-12.878, 2.268, 21.28], [-16.392, 4.21, 19.665], [-14.624, 5.301, 21.064], [-18.17, 7.363, 19.937], [-16.369, 8.407, 21.284], [-12.782, 4.274, 19.75], [-11.08, 5.298, 21.256], [-14.658, 7.426, 19.736], [-12.817, 8.377, 21.112], [-16.458, 10.434, 19.857], [-14.597, 11.443, 21.166], [-9.236, 4.234, 20.001], [-7.471, 5.333, 21.339], [-10.985, 7.334, 19.791], [-9.253, 8.364, 21.255], [-12.736, 10.493, 19.812], [-11.063, 11.475, 21.389], [-9.305, 10.474, 19.937], [-7.411, 11.406, 21.213], [-11.041, 13.536, 20.016], [-9.247, 14.531, 21.399], [0.042, -0.018, 17.33], [-1.938, 2.228, 17.264], [-4.829, -0.518, 17.274], [-7.779, -3.314, 17.332], [-0.953, 7.252, 17.407], [-3.879, 4.478, 17.284], [-6.791, 1.714, 17.36], [-9.696, -1.104, 17.39], [-2.915, 9.524, 17.316], [-5.797, 6.733, 17.301], [-8.722, 3.945, 17.414], [-2.391, -0.272, 17.296], [-4.355, 1.965, 17.382], [-7.266, -0.803, 17.229], [-10.206, -3.629, 17.276], [-3.384, 7.022, 17.391], [-6.286, 4.213, 17.427], [-9.215, 1.403, 17.264], [-1.46, 4.719, 17.394], [-5.338, -3.03, 17.312], [-8.216, 6.496, 17.361], [-0.468, 9.784, 17.289], [-9.222, -4.764, 15.293], [-0.485, 3.643, 15.293], [-3.398, 0.841, 15.293], [-6.31, -1.962, 15.293], [-10.193, 2.522, 15.293], [-2.427, 5.885, 15.293], [-5.339, 3.082, 15.293], [-8.251, 0.28, 15.293], [-1.456, 10.929, 15.293], [-4.368, 8.127, 15.293], [-7.281, 5.324, 15.293], [-0.971, 1.121, 15.291], [-2.912, 3.363, 15.291], [-5.824, 0.56, 15.291], [-8.737, -2.242, 15.291], [-1.942, 8.407, 15.291], [-4.854, 5.605, 15.291], [-7.766, 2.802, 15.291], [0.0, 6.165, 15.291], [-3.883, -1.681, 15.291], [-6.795, 7.846, 15.291], [-9.708, 5.044, 15.291], [-7.766, -3.363, 13.267], [-9.708, -1.121, 13.267], [-1.942, 2.242, 13.267], [-4.854, -0.56, 13.267], [-8.737, 3.923, 13.267], [-0.971, 7.286, 13.267], [-3.883, 4.484, 13.267], [-6.795, 1.681, 13.267], [-10.678, -6.165, 13.267], [-2.912, 9.528, 13.267], [-5.824, 6.726, 13.267], [-10.193, -3.643, 13.242], [-1.456, 4.764, 13.242], [-4.368, 1.962, 13.242], [-7.281, -0.841, 13.242], [-0.485, 9.808, 13.242], [-3.398, 7.006, 13.242], [-6.31, 4.204, 13.242], [-9.222, 1.401, 13.242], [-2.427, -0.28, 13.242], [-5.339, -3.082, 13.242], [-8.251, 6.445, 13.242], [-6.31, -1.962, 11.185], [-8.251, 0.28, 11.185], [-0.485, 3.643, 11.185], [-3.398, 0.841, 11.185], [-7.281, 5.324, 11.185], [-10.193, 2.522, 11.185], [-2.427, 5.885, 11.185], [-5.339, 3.082, 11.185], [-9.222, -4.764, 11.185], [-1.456, 10.929, 11.185], [-4.368, 8.127, 11.185], [-8.737, -2.242, 11.243], [0.0, 6.165, 11.243], [-2.912, 3.363, 11.243], [-5.824, 0.56, 11.243], [-9.708, 5.044, 11.243], [-1.942, 8.407, 11.243], [-4.854, 5.605, 11.243], [-7.766, 2.802, 11.243], [-0.971, 1.121, 11.243], [-3.883, -1.681, 11.243], [-6.795, 7.846, 11.243], [-4.854, -0.56, 9.206], [-6.795, 1.681, 9.206], [-9.708, -1.121, 9.206], [-1.942, 2.242, 9.206], [-5.824, 6.726, 9.206], [-8.737, 3.923, 9.206], [-0.971, 7.286, 9.206], [-3.883, 4.484, 9.206], [-7.766, -3.363, 9.206], [-10.678, -6.165, 9.206], [-2.912, 9.528, 9.206], [-7.281, -0.841, 9.125], [-9.222, 1.401, 9.125], [-1.456, 4.764, 9.125], [-4.368, 1.962, 9.125], [-8.251, 6.445, 9.125], [-0.485, 9.808, 9.125], [-3.398, 7.006, 9.125], [-6.31, 4.204, 9.125], [-10.193, -3.643, 9.125], [-2.427, -0.28, 9.125], [-5.339, -3.082, 9.125], [-3.398, 0.841, 7.0], [-5.339, 3.082, 7.0], [-8.251, 0.28, 7.0], [-0.485, 3.643, 7.0], [-4.368, 8.127, 7.0], [-7.281, 5.324, 7.0], [-10.193, 2.522, 7.0], [-2.427, 5.885, 7.0], [-6.31, -1.962, 7.0], [-9.222, -4.764, 7.0], [-1.456, 10.929, 7.0], [-5.824, 0.56, 7.195], [-7.766, 2.802, 7.195], [0.0, 6.165, 7.195], [-2.912, 3.363, 7.195], [-6.795, 7.846, 7.195], [-9.708, 5.044, 7.195], [-1.942, 8.407, 7.195], [-4.854, 5.605, 7.195], [-8.737, -2.242, 7.195], [-0.971, 1.121, 7.195], [-3.883, -1.681, 7.195]]}, "structure_after_dft": {"cell_A": [[0.0, 12.33, 0.0], [-10.678, -6.165, 0.0], [0.0, 0.0, 28.399]], "symbols": ["As", "As", "As", "As", "As", "As", "As", "As", "As", "As", "As", "As", "As", "As", "As", "As", "As", "As", "As", "As", "As", "As", "As", "As", "Zn", "Zn", "Zn", "Zn", "Zn", "Zn", "Zn", "Zn", "Zn", "Zn", "Zn", "Cu", "Cu", "Cu", "Cu", "Cu", "Cu", "Cu", "Cu", "Cu", "Cu", "Cu", "Zn", "Zn", "Zn", "Zn", "Zn", "Zn", "Zn", "Zn", "Zn", "Zn", "Zn", "Cu", "Cu", "Cu", "Cu", "Cu", "Cu", "Cu", "Cu", "Cu", "Cu", "Cu", "Zn", "Zn", "Zn", "Zn", "Zn", "Zn", "Zn", "Zn", "Zn", "Zn", "Zn", "Cu", "Cu", "Cu", "Cu", "Cu", "Cu", "Cu", "Cu", "Cu", "Cu", "Cu", "Zn", "Zn", "Zn", "Zn", "Zn", "Zn", "Zn", "Zn", "Zn", "Zn", "Zn", "Cu", "Cu", "Cu", "Cu", "Cu", "Cu", "Cu", "Cu", "Cu", "Cu", "Cu", "Zn", "Zn", "Zn", "Zn", "Zn", "Zn", "Zn", "Zn", "Zn", "Zn", "Zn", "Cu", "Cu", "Cu", "Cu", "Cu", "Cu", "Cu", "Cu", "Cu", "Cu", "Cu", "Zn", "Zn", "Zn", "Zn", "Zn", "Zn", "Zn", "Zn", "Zn", "Zn", "Zn", "Cu", "Cu", "Cu", "Cu", "Cu", "Cu", "Cu", "Cu", "Cu", "Cu", "Cu"], "positions_A": [[-18.22, 1.136, 19.674], [-16.384, 2.196, 20.99], [-14.536, 1.176, 19.718], [-12.875, 2.333, 21.173], [-16.383, 4.247, 19.521], [-14.621, 5.344, 20.932], [-18.159, 7.414, 19.845], [-16.381, 8.453, 21.22], [-12.793, 4.322, 19.585], [-11.074, 5.354, 21.062], [-14.67, 7.487, 19.669], [-12.801, 8.403, 21.014], [-16.453, 10.473, 19.805], [-14.595, 11.479, 21.119], [-9.219, 4.263, 19.887], [-7.481, 5.364, 21.255], [-10.998, 7.416, 19.596], [-9.268, 8.396, 21.089], [-12.76, 10.518, 19.746], [-11.067, 11.506, 21.266], [-9.296, 10.526, 19.813], [-7.397, 11.449, 21.071], [-11.066, 13.57, 19.915], [-9.26, 14.558, 21.267], [0.032, -0.043, 17.291], [-1.965, 2.194, 17.263], [-4.84, -0.519, 17.267], [-7.796, -3.328, 17.295], [-0.978, 7.23, 17.378], [-3.9, 4.46, 17.282], [-6.811, 1.691, 17.343], [-9.721, -1.138, 17.358], [-2.949, 9.488, 17.293], [-5.815, 6.726, 17.286], [-8.742, 3.942, 17.374], [-2.397, -0.316, 17.302], [-4.373, 1.956, 17.368], [-7.276, -0.831, 17.246], [-10.235, -3.66, 17.298], [-3.41, 6.994, 17.371], [-6.301, 4.2, 17.412], [-9.236, 1.37, 17.269], [-1.488, 4.692, 17.379], [-5.364, -3.033, 17.302], [-8.233, 6.504, 17.368], [-0.503, 9.762, 17.285], [-9.222, -4.764, 15.299], [-0.485, 3.643, 15.299], [-3.398, 0.841, 15.299], [-6.31, -1.962, 15.299], [-10.193, 2.522, 15.299], [-2.427, 5.885, 15.299], [-5.339, 3.082, 15.299], [-8.251, 0.28, 15.299], [-1.456, 10.929, 15.299], [-4.368, 8.127, 15.299], [-7.281, 5.324, 15.299], [-0.971, 1.121, 15.294], [-2.912, 3.363, 15.294], [-5.824, 0.56, 15.294], [-8.737, -2.242, 15.294], [-1.942, 8.407, 15.294], [-4.854, 5.605, 15.294], [-7.766, 2.802, 15.294], [0.0, 6.165, 15.294], [-3.883, -1.681, 15.294], [-6.795, 7.846, 15.294], [-9.708, 5.044, 15.294], [-7.766, -3.363, 13.277], [-9.708, -1.121, 13.277], [-1.942, 2.242, 13.277], [-4.854, -0.56, 13.277], [-8.737, 3.923, 13.277], [-0.971, 7.286, 13.277], [-3.883, 4.484, 13.277], [-6.795, 1.681, 13.277], [-10.678, -6.165, 13.277], [-2.912, 9.528, 13.277], [-5.824, 6.726, 13.277], [-10.193, -3.643, 13.263], [-1.456, 4.764, 13.263], [-4.368, 1.962, 13.263], [-7.281, -0.841, 13.263], [-0.485, 9.808, 13.263], [-3.398, 7.006, 13.263], [-6.31, 4.204, 13.263], [-9.222, 1.401, 13.263], [-2.427, -0.28, 13.263], [-5.339, -3.082, 13.263], [-8.251, 6.445, 13.263], [-6.31, -1.962, 11.215], [-8.251, 0.28, 11.215], [-0.485, 3.643, 11.215], [-3.398, 0.841, 11.215], [-7.281, 5.324, 11.215], [-10.193, 2.522, 11.215], [-2.427, 5.885, 11.215], [-5.339, 3.082, 11.215], [-9.222, -4.764, 11.215], [-1.456, 10.929, 11.215], [-4.368, 8.127, 11.215], [-8.737, -2.242, 11.257], [0.0, 6.165, 11.257], [-2.912, 3.363, 11.257], [-5.824, 0.56, 11.257], [-9.708, 5.044, 11.257], [-1.942, 8.407, 11.257], [-4.854, 5.605, 11.257], [-7.766, 2.802, 11.257], [-0.971, 1.121, 11.257], [-3.883, -1.681, 11.257], [-6.795, 7.846, 11.257], [-4.854, -0.56, 9.233], [-6.795, 1.681, 9.233], [-9.708, -1.121, 9.233], [-1.942, 2.242, 9.233], [-5.824, 6.726, 9.233], [-8.737, 3.923, 9.233], [-0.971, 7.286, 9.233], [-3.883, 4.484, 9.233], [-7.766, -3.363, 9.233], [-10.678, -6.165, 9.233], [-2.912, 9.528, 9.233], [-7.281, -0.841, 9.168], [-9.222, 1.401, 9.168], [-1.456, 4.764, 9.168], [-4.368, 1.962, 9.168], [-8.251, 6.445, 9.168], [-0.485, 9.808, 9.168], [-3.398, 7.006, 9.168], [-6.31, 4.204, 9.168], [-10.193, -3.643, 9.168], [-2.427, -0.28, 9.168], [-5.339, -3.082, 9.168], [-3.398, 0.841, 7.055], [-5.339, 3.082, 7.055], [-8.251, 0.28, 7.055], [-0.485, 3.643, 7.055], [-4.368, 8.127, 7.055], [-7.281, 5.324, 7.055], [-10.193, 2.522, 7.055], [-2.427, 5.885, 7.055], [-6.31, -1.962, 7.055], [-9.222, -4.764, 7.055], [-1.456, 10.929, 7.055], [-5.824, 0.56, 7.244], [-7.766, 2.802, 7.244], [0.0, 6.165, 7.244], [-2.912, 3.363, 7.244], [-6.795, 7.846, 7.244], [-9.708, 5.044, 7.244], [-1.942, 8.407, 7.244], [-4.854, 5.605, 7.244], [-8.737, -2.242, 7.244], [-0.971, 1.121, 7.244], [-3.883, -1.681, 7.244]]}}], "notes_on_the_results": {"notes": ["some of the sheet's atoms lie about a bond's length from the contact's, so mixed states may lie in its gap"]}, "run_times": ["starting structure from the learned potential PET-MAD, 2 runs (134 to 156 atoms): 114 to 160 s each on 16 vCPUs (AMD EPYC).", "r²SCAN+rVV10 relaxation in our DFT code, 2 runs (134 to 156 atoms): 600 to 2,289 s each on 60 vCPUs (AMD EPYC).", "r²SCAN+rVV10 single point in our DFT code, 2 runs (134 to 156 atoms): 257 to 533 s each on 60 vCPUs (AMD EPYC).", "r²SCAN+rVV10 single points on the whole and its two parts in our DFT code, 2 runs (134 to 156 atoms): 555 to 790 s each on 60 vCPUs (AMD EPYC, Intel Xeon)."]}